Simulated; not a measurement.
{"formula": "C16H10O10Zn2", "space_group": "P-1", "property": "orbital make-up of the electronic states", "method": {"name": "r²SCAN+rVV10, with Löwdin's projections of the states", "program": "our DFT code", "known_error": "In our tests on 61 crystals, our DFT code and VASP agreed within 0.05 eV on a centre and 1 point on a share nine times in ten, but another choice of orbitals often changes a share by 10 to 60% of itself, and typically moves a centre by 0.1 eV, or by 0.3 for an early metal's d and 0.7 for a metal's p."}, "notes": ["Our DFT code projects the states on free atoms' orbitals, made orthogonal by Löwdin's method, and our own script averages over energy, so counts and shares are approximate.", "A shell's centre is the mean energy of the middle 80% of its filled states, over all its element's atoms, and its marks are the means around their 10% and 90% points. Its count includes its share of the bonds, so a formally empty shell has one too.", "What a shell has below the lowest energy that is counted, as in the 2s bands of N, O and F, is left out, so its count can be short.", "In our tests against measurement (in arXiv:1505.05245 and arXiv:2007.11150), r²SCAN put the d states of Zn and Cd 1.6 to 3.2 eV too high.", "Energies are from the valence-band top, and states are counted down to −12 eV, or −17 for Zn 3d. A shell may have gaps between its marks, so its centre is a mean and needn't be a level. Weight in a distant band can pull a mark far out, and the centre too.", "The shares of the highest filled and the lowest empty state are means over any states that are degenerate with them. Those within 0.3 eV can differ, since a flatter band nearby can outweigh that state.", "The rest of the states lies in shells that aren't named, such as most elements' outer s, or in no orbital, as between the atoms. Most metals' empty p shells aren't projected on, so their neighbours' counts and shares take in part of that weight.", "The remaining notes are on the crystal's structure and ground state.", "The gap in r²SCAN+rVV10 is typically 20 to 30% too narrow, by our tests."], "structure": {"cell": {"a": 4.753, "b": 6.597, "c": 11.752, "alpha": 83.16, "beta": 86.19, "gamma": 85.34}, "sites": [["Zn", "2i", 0.0562, 0.2578, 0.1378], ["H", "2i", 0.0635, 0.7904, 0.0626], ["H", "2i", 0.1223, 0.1563, 0.4678], ["H", "2i", 0.1426, 0.7002, 0.6348], ["H", "2i", 0.2811, 0.2008, 0.9397], ["H", "2i", 0.4397, 0.9751, 0.6071], ["C", "2i", 0.0995, 0.4442, 0.5404], ["C", "2i", 0.1924, 0.2387, 0.5338], ["C", "2i", 0.2028, 0.5404, 0.6273], ["C", "2i", 0.3529, 0.8939, 0.2135], ["C", "2i", 0.375, 0.1352, 0.6117], ["C", "2i", 0.3839, 0.4373, 0.7062], ["C", "2i", 0.4721, 0.2309, 0.6992], ["C", "2i", 0.498, 0.4414, 0.2114], ["O", "2i", 0.0967, 0.2585, 0.9722], ["O", "2i", 0.1736, 0.0287, 0.25], ["O", "2i", 0.2376, 0.4748, 0.1965], ["O", "2i", 0.352, 0.6973, 0.8348], ["O", "2i", 0.3928, 0.8675, 0.1093]], "relaxed_in": "r²SCAN+rVV10", "starting_structure": "a measured one from the Crystallography Open Database"}, "values": {"filled_shells": {"Zn 3d": {"electrons_per_atom": 9.9, "centre_eV": -4.74, "lower_mark_eV": -6.5, "upper_mark_eV": -2.9}, "H 1s": {"electrons_per_atom": 0.6, "centre_eV": -6.49, "lower_mark_eV": -9.8, "upper_mark_eV": -3.2}, "C 2p": {"electrons_per_atom": 2.6, "centre_eV": -5.11, "lower_mark_eV": -10.0, "upper_mark_eV": -1.1}, "O 2p": {"electrons_per_atom": 4.8, "centre_eV": -4.0, "lower_mark_eV": -8.2, "upper_mark_eV": -1.2}}, "shares_within_0.3_eV_of_the_valence_band_top_percent": {"C 2p": 84, "O 2p": 14, "Zn 3d": 1, "the rest": 1}, "shares_within_0.3_eV_of_the_conduction_band_bottom_percent": {"C 2p": 82, "O 2p": 13, "H 1s": 1, "the rest": 4}, "shares_of_the_highest_filled_state_percent": {"C 2p": 87, "O 2p": 11, "Zn 3d": 1, "the rest": 1}, "shares_of_the_lowest_empty_state_percent": {"C 2p": 83, "O 2p": 12, "H 1s": 1, "the rest": 4}}, "ground_state": {"method": "r²SCAN+rVV10", "program": "our DFT code", "energy_above_hull_meV_per_atom": 158, "magnetic_order": "none"}, "notes_on_the_results": {"notes": ["The remaining notes are on the crystal's structure and ground state.", "Its volume ends 6% smaller than in the measured structure from which it began. The calculation leaves out thermal and zero-point expansion."]}, "run_times": {"this_property": ["Our DFT code, r²SCAN+rVV10 single point with density of states (38 atoms, 72 k-points, 540-point k-mesh for the density of states): 76 s on 16 vCPUs (AMD EPYC)."]}}